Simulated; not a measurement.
{"formula": "FeCoAs6", "space_group": "C2/m", "property": "magnetic ground state among collinear orders", "method": {"name": "r²SCAN", "program": "dft", "known_error": "On metals of V to Ni other than oxides and halides in our tests, it told rightly whether a magnet has a net moment or is an antiferromagnet in 82 of 96, made strong magnets' net moments 14% too large on average, and gave moments to 13 of 22 that have no magnetic order. Its competing phases and elements may have used any of our builds. Put on one zero, their energies agreed within 0.13 meV per atom in nine of ten, but about one magnetic run in fifty ended in another state."}, "notes": ["The moments are spins alone, and a site's is that within a sphere whose radius is about 0.4 of its atom's shortest bond.", "r²SCAN puts the magnetic metals Cr, Fe and Co too low in energy beside many of their compounds, so one that has been made can seem unstable, most of all where that element is among its competing phases.", "Plain r²SCAN's moments in the antiferromagnetic metals that we tested were about right where the measured ones are large, but 1 to 2 μB too high where those are about 2 μB or less. Plain r²SCAN also gives moments, small or large, to many metals that have no magnetic order."], "caution": "Some of these results are doubtful; see the notes after them.", "values": {"magnetic_order": "antiferromagnetic", "kind_of_order_is_decided_in_this_method": true, "net_moment_μB_per_formula_unit": 0.0, "site_moments_μB": {"Fe": [1.2, -1.2], "Co": [0.07, -0.07]}, "list_of_orders": [{"order": "the ground state's order (spins opposed in all of the Fe–Fe pairs at 4.12 Å, none at 5.81 Å and none at 5.87 Å)", "energy_meV_per_magnetic_atom": -5.6}, {"order": "spins opposed in all of the Fe–Fe pairs at 4.12 Å, all at 5.81 Å and all at 5.87 Å", "energy_meV_per_magnetic_atom": -4.5}, {"order": "spins opposed in all of the Fe–Fe pairs at 4.12 Å, all at 5.81 Å and none at 5.87 Å", "energy_meV_per_magnetic_atom": -2.5}, {"order": "parallel spins", "energy_meV_per_magnetic_atom": 0}]}, "structure": {"cell": {"a": 11.613, "b": 8.25, "c": 8.251, "beta": 134.68}, "sites": [["Fe", "4e", 0.25, 0.25, 0], ["Co", "4f", 0.25, 0.25, 0.5], ["As", "4i", 0.152, 0, 0.8035], ["As", "4i", 0.1606, 0, 0.5113], ["As", "8j", 0.0013, 0.3496, 0.345], ["As", "8j", 0.1504, 0.1563, 0.1523]], "relaxed_in": "r²SCAN", "starting_structure": "a calculated one from the Alexandria database"}, "ground_state": {"method": "r²SCAN", "program": "dft", "energy_above_hull_meV_per_atom": 8}, "notes_on_the_results": {"notes": ["By their coarse meshes of k-points, the list's energies can be several meV off.", "Spins are opposed in all of the Fe–Fe pairs at 4.12 Å and in none at 5.81 Å. The spins form alternating (010) layers, 4.1 Å apart.", "This is the lowest state found from 15 collinear starts. The list's distances and energies, per Fe, are from rougher runs with fewer k-points, on the structure relaxed from parallel spins. With the two compared states relaxed and with the full k-points, this state lies 5.8 meV per Fe below parallel spins. The list leaves out further states, from +1.2 up.", "The ground state's bands, in r²SCAN, touch or overlap only slightly, and that functional can close a real gap."]}}